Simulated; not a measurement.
{"series": "Wet etching by HF, with 3 further water molecules: Si(GeH₃)–H, with H or F on the centre", "what_changes": "the number of F groups on the centre", "about": "These values are gathered from the members' own records, and the series may have further members that aren't given here. A pair of members is compared in the methods that have both. The methods disagree on it if two put it in opposite orders, each by more than any stated margin, and it's otherwise too close to tell if one is within that margin. Signs are counted likewise. A percentage is null where the mean size is within the margin. Agreement between methods doesn't show that they're right.", "quantities": [{"quantity": "the free-energy barrier at 25 °C, in kJ/mol, as the largest rise from the separate reactants, their complex or an intermediate", "methods_and_checks": ["Each cluster is a free molecule, whose name gives the bond that breaks after a dash, or as atoms 1 and 2 of its SMILES, and one step's rate isn't a film's etch rate. The functionals' values are def2-TZVPD single points by PySCF 2.15.1, in SMD water unless another continuum is named, on B3LYP-D4's structures, which a learned potential proposed, and with B3LYP-D4's vibrations. Any CCSD(T) is Psi4 1.11's DLPNO, with MP2's correction to the basis limit and ωB97M-V's solvation. The separate reactants are the cluster alone, and the etchant with its waters, each at 1 mol/L but for water, which is pure. Every method's barrier is along the path whose top is the lowest found by ωB97M-V, though it may start from a minimum beside that path, and every method's highest free energy is on that same path, which needn't be the lowest by the other methods. These calculations missed their check against measurements. ωB97M-V's barriers are 13 kJ/mol (17%) off on average for molecules in water, and order 49 of 53 clearly different pairs rightly, but its differences are about as far off as the measured ones are large. Against films' etch rates it's 27 kJ/mol (30%) off for Si, Ge and their compounds, and 44 (54%) too low for metals' oxides. It orders only 24 of 35 clear pairs of films rightly, and wrongly makes nitride faster than silica in dilute HF, and Ge slower than Si in H₂O₂."], "members": [{"member": "SiH₂(GeH₃)–H", "note": "Associative.", "ωB97M-V": 83.3, "PBE0-D3(BJ)": 76.7, "r²SCAN-D4": 70.6, "LC-ωPBE-D3(BJ)": 83.6, "CCSD(T)": 93.4, "ωB97M-V in C-PCM": 94.1}, {"member": "SiH(GeH₃)F–H", "note": "Associative.", "ωB97M-V": 63.3, "PBE0-D3(BJ)": 57.2, "r²SCAN-D4": 45.0, "LC-ωPBE-D3(BJ)": 65.8, "CCSD(T)": 71.6, "ωB97M-V in C-PCM": 71.5}, {"member": "Si(GeH₃)F₂–H", "note": "Associative.", "ωB97M-V": 56.1, "PBE0-D3(BJ)": 50.3, "r²SCAN-D4": 34.3, "LC-ωPBE-D3(BJ)": 60.6, "CCSD(T)": 62.4, "ωB97M-V in C-PCM": 60.6}], "agreement": {"margin": 4.0, "all methods": {"on_each_member's_sign": {"agree": 3, "disagree": 0}, "on_each_pair's_order": {"agree": 3, "disagree": 0}}, "PBE0-D3(BJ) against ωB97M-V": {"on_each_member's_sign": {"agree": 3, "disagree": 0}, "on_each_pair's_order": {"agree": 3, "disagree": 0}, "mean_difference": -6.17, "mean_absolute_difference_as_percent_of_the_mean_size": 9.1, "mean_absolute_difference_in_changes_between_members_as_percent_of_their_mean_size": 2.9}, "r²SCAN-D4 against ωB97M-V": {"on_each_member's_sign": {"agree": 3, "disagree": 0}, "on_each_pair's_order": {"agree": 3, "disagree": 0}, "mean_difference": -17.6, "mean_absolute_difference_as_percent_of_the_mean_size": 26.0, "mean_absolute_difference_in_changes_between_members_as_percent_of_their_mean_size": 33.5}, "LC-ωPBE-D3(BJ) against ωB97M-V": {"on_each_member's_sign": {"agree": 3, "disagree": 0}, "on_each_pair's_order": {"agree": 3, "disagree": 0}, "mean_difference": 2.43, "mean_absolute_difference_as_percent_of_the_mean_size": 3.6, "mean_absolute_difference_in_changes_between_members_as_percent_of_their_mean_size": 15.4}, "CCSD(T) against ωB97M-V": {"on_each_member's_sign": {"agree": 3, "disagree": 0}, "on_each_pair's_order": {"agree": 3, "disagree": 0}, "mean_difference": 8.23, "mean_absolute_difference_as_percent_of_the_mean_size": 12.2, "mean_absolute_difference_in_changes_between_members_as_percent_of_their_mean_size": 14.0}, "ωB97M-V in C-PCM against ωB97M-V": {"on_each_member's_sign": {"agree": 3, "disagree": 0}, "on_each_pair's_order": {"agree": 3, "disagree": 0}, "mean_difference": 7.83, "mean_absolute_difference_as_percent_of_the_mean_size": 11.6, "mean_absolute_difference_in_changes_between_members_as_percent_of_their_mean_size": 23.2}}}, {"quantity": "the path's highest free energy above the separate reactants at 25 °C, in kJ/mol", "methods_and_checks": ["Each cluster is a free molecule, whose name gives the bond that breaks after a dash, or as atoms 1 and 2 of its SMILES, and one step's rate isn't a film's etch rate. The functionals' values are def2-TZVPD single points by PySCF 2.15.1, in SMD water unless another continuum is named, on B3LYP-D4's structures, which a learned potential proposed, and with B3LYP-D4's vibrations. Any CCSD(T) is Psi4 1.11's DLPNO, with MP2's correction to the basis limit and ωB97M-V's solvation. The separate reactants are the cluster alone, and the etchant with its waters, each at 1 mol/L but for water, which is pure. Every method's barrier is along the path whose top is the lowest found by ωB97M-V, though it may start from a minimum beside that path, and every method's highest free energy is on that same path, which needn't be the lowest by the other methods. These calculations missed their check against measurements. ωB97M-V's barriers are 13 kJ/mol (17%) off on average for molecules in water, and order 49 of 53 clearly different pairs rightly, but its differences are about as far off as the measured ones are large. Against films' etch rates it's 27 kJ/mol (30%) off for Si, Ge and their compounds, and 44 (54%) too low for metals' oxides. It orders only 24 of 35 clear pairs of films rightly, and wrongly makes nitride faster than silica in dilute HF, and Ge slower than Si in H₂O₂."], "members": [{"member": "SiH₂(GeH₃)–H", "ωB97M-V": 83.3, "PBE0-D3(BJ)": 76.7, "r²SCAN-D4": 70.6, "LC-ωPBE-D3(BJ)": 83.6, "CCSD(T)": 93.4, "ωB97M-V in C-PCM": 94.1}, {"member": "SiH(GeH₃)F–H", "ωB97M-V": 63.3, "PBE0-D3(BJ)": 57.2, "r²SCAN-D4": 45.0, "LC-ωPBE-D3(BJ)": 65.8, "CCSD(T)": 71.6, "ωB97M-V in C-PCM": 71.5}, {"member": "Si(GeH₃)F₂–H", "ωB97M-V": 56.1, "PBE0-D3(BJ)": 50.3, "r²SCAN-D4": 34.3, "LC-ωPBE-D3(BJ)": 60.6, "CCSD(T)": 62.4, "ωB97M-V in C-PCM": 60.6}], "agreement": {"margin": 4.0, "all methods": {"on_each_member's_sign": {"agree": 3, "disagree": 0}, "on_each_pair's_order": {"agree": 3, "disagree": 0}}, "PBE0-D3(BJ) against ωB97M-V": {"on_each_member's_sign": {"agree": 3, "disagree": 0}, "on_each_pair's_order": {"agree": 3, "disagree": 0}, "mean_difference": -6.17, "mean_absolute_difference_as_percent_of_the_mean_size": 9.1, "mean_absolute_difference_in_changes_between_members_as_percent_of_their_mean_size": 2.9}, "r²SCAN-D4 against ωB97M-V": {"on_each_member's_sign": {"agree": 3, "disagree": 0}, "on_each_pair's_order": {"agree": 3, "disagree": 0}, "mean_difference": -17.6, "mean_absolute_difference_as_percent_of_the_mean_size": 26.0, "mean_absolute_difference_in_changes_between_members_as_percent_of_their_mean_size": 33.5}, "LC-ωPBE-D3(BJ) against ωB97M-V": {"on_each_member's_sign": {"agree": 3, "disagree": 0}, "on_each_pair's_order": {"agree": 3, "disagree": 0}, "mean_difference": 2.43, "mean_absolute_difference_as_percent_of_the_mean_size": 3.6, "mean_absolute_difference_in_changes_between_members_as_percent_of_their_mean_size": 15.4}, "CCSD(T) against ωB97M-V": {"on_each_member's_sign": {"agree": 3, "disagree": 0}, "on_each_pair's_order": {"agree": 3, "disagree": 0}, "mean_difference": 8.23, "mean_absolute_difference_as_percent_of_the_mean_size": 12.2, "mean_absolute_difference_in_changes_between_members_as_percent_of_their_mean_size": 14.0}, "ωB97M-V in C-PCM against ωB97M-V": {"on_each_member's_sign": {"agree": 3, "disagree": 0}, "on_each_pair's_order": {"agree": 3, "disagree": 0}, "mean_difference": 7.83, "mean_absolute_difference_as_percent_of_the_mean_size": 11.6, "mean_absolute_difference_in_changes_between_members_as_percent_of_their_mean_size": 23.2}}}, {"quantity": "the free energy of the whole reaction with the neutral reagent, between separate molecules with no explicit water at 25 °C, in kJ/mol", "methods_and_checks": ["Each cluster is a free molecule, whose name gives the bond that breaks after a dash, or as atoms 1 and 2 of its SMILES, and one step's rate isn't a film's etch rate. The functionals' values are def2-TZVPD single points by PySCF 2.15.1, in SMD water unless another continuum is named, on B3LYP-D4's structures, which a learned potential proposed, and with B3LYP-D4's vibrations. Any CCSD(T) is Psi4 1.11's DLPNO, with MP2's correction to the basis limit and ωB97M-V's solvation. The separate reactants are the cluster alone, and the etchant with its waters, each at 1 mol/L but for water, which is pure.", "Against eight measured equilibria, ωB97M-V's net reactions are 28 kJ/mol (109%) too favourable for the four in which HF replaces a borate's OH, and 6 (47%) off on average for the rest.", "Against the NBS tables (Wagman et al., J. Phys. Chem. Ref. Data 11, Suppl. 2, 1982), ωB97M-V in SMD hydrates a lone HF 14 kJ/mol (43%) too weakly, and a water 4 kJ/mol (16%) too strongly, which by itself makes the side with HF too high."], "members": [{"member": "SiH₂(GeH₃)–H", "ωB97M-V": -81.6, "PBE0-D3(BJ)": -72.0, "r²SCAN-D4": -86.2, "LC-ωPBE-D3(BJ)": -76.4, "CCSD(T)": -80.3, "ωB97M-V in C-PCM": -85.2}, {"member": "SiH(GeH₃)F–H", "ωB97M-V": -110.1, "PBE0-D3(BJ)": -100.7, "r²SCAN-D4": -116.4, "LC-ωPBE-D3(BJ)": -104.2, "CCSD(T)": -109.0, "ωB97M-V in C-PCM": -113.6}, {"member": "Si(GeH₃)F₂–H", "ωB97M-V": -121.8, "PBE0-D3(BJ)": -112.4, "r²SCAN-D4": -128.9, "LC-ωPBE-D3(BJ)": -115.3, "CCSD(T)": -121.1, "ωB97M-V in C-PCM": -124.8}], "agreement": {"margin": 4.0, "all methods": {"on_each_member's_sign": {"agree": 3, "disagree": 0}, "on_each_pair's_order": {"agree": 3, "disagree": 0}}, "PBE0-D3(BJ) against ωB97M-V": {"on_each_member's_sign": {"agree": 3, "disagree": 0}, "on_each_pair's_order": {"agree": 3, "disagree": 0}, "mean_difference": 9.47, "mean_absolute_difference_as_percent_of_the_mean_size": 9.1, "mean_absolute_difference_in_changes_between_members_as_percent_of_their_mean_size": 0.5}, "r²SCAN-D4 against ωB97M-V": {"on_each_member's_sign": {"agree": 3, "disagree": 0}, "on_each_pair's_order": {"agree": 3, "disagree": 0}, "mean_difference": -6.0, "mean_absolute_difference_as_percent_of_the_mean_size": 5.7, "mean_absolute_difference_in_changes_between_members_as_percent_of_their_mean_size": 6.2}, "LC-ωPBE-D3(BJ) against ωB97M-V": {"on_each_member's_sign": {"agree": 3, "disagree": 0}, "on_each_pair's_order": {"agree": 3, "disagree": 0}, "mean_difference": 5.87, "mean_absolute_difference_as_percent_of_the_mean_size": 5.6, "mean_absolute_difference_in_changes_between_members_as_percent_of_their_mean_size": 3.2}, "CCSD(T) against ωB97M-V": {"on_each_member's_sign": {"agree": 3, "disagree": 0}, "on_each_pair's_order": {"agree": 3, "disagree": 0}, "mean_difference": 1.03, "mean_absolute_difference_as_percent_of_the_mean_size": 1.0, "mean_absolute_difference_in_changes_between_members_as_percent_of_their_mean_size": 1.5}, "ωB97M-V in C-PCM against ωB97M-V": {"on_each_member's_sign": {"agree": 3, "disagree": 0}, "on_each_pair's_order": {"agree": 3, "disagree": 0}, "mean_difference": -3.37, "mean_absolute_difference_as_percent_of_the_mean_size": 3.2, "mean_absolute_difference_in_changes_between_members_as_percent_of_their_mean_size": 1.5}}}]}